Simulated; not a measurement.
{"subject": "Segregation of Ag to the coincidence interface of Mo(110) with N-terminated TiN(111)", "series": ["Guests at the coincidence interface of Mo(110) with N-terminated TiN(111), in which the guest changes", "Ag at the interfaces of Mo (bcc), in which the other material or the faces that meet changes"], "method": "Plane-wave PAW r²SCAN, at a cutoff of 510 eV, with no spin–orbit coupling, zero-point energy or entropy. The periodic cell has 174 sites and one guest for every 0.98 nm² of the interface, 7.7 Å from its images. Its size is fixed, and its second interface, whose atoms are held, is 12.5 Å away across the Mo. The learned potential PET-MAD proposed forms at the interface from 42 starts. r²SCAN relaxed 7 of those forms, mostly the likeliest to be lowest. The perfect crystal, in a cell of 128 sites, was searched likewise. The starts had the guest both on sites and in holes, and an atom that it replaces goes to the perfect crystal. A guest beside a vacancy wasn't tried, and a large one may lie lower there. Nor was it tried on the sites of the TiN or inside that, where it may lie lower. Relaxations ran to 0.015 eV/Å, looser than the program's default, on 4 k-points with a Gaussian smearing of 0.25 eV. Each energy is a single point on 27 k-points, at a smearing of 0.15 eV, with a search for lower electronic states, extrapolated to no smearing. In those the program solves a few k-points and interpolates to the rest, which isn't its default, and the search's trials take a coarser mesh. The other cells' meshes are about as dense. The other methods are such single points on r²SCAN's lowest structures, scaled to their own volume of Mo: PBEsol (480 eV, lengths × 0.9932) and RPBE (480 eV, lengths × 1.008). Neighbours are an element's atoms up to 1.25 times as far as its nearest. A segregation energy is a form's energy less that of the guest's lowest form in the perfect crystal, so a negative one means that the interface binds it. Whether the guest would dissolve or precipitate isn't tested.", "known_errors": "In our tests on 6 cases at interfaces, twice the area moved the lowest segregation energy by 0.04 eV on average (8% of the mean size, and at most 0.11 eV), and the change in the work of separation by 0.07 eV on average (8% of the mean size, and at most 0.18 eV). Harder searches on other potentials found a form over 0.05 eV lower, in the bulk or at the interface, in none of 20 random cases, and on the faces in 4 of 20. None of those tests had a compound wire or SiO2. ", "lab_check": "Too few measurements could be compared to pass or fail our segregation energies at interfaces. Against the only one, a loosely measured enthalpy at Al's interface with Al₂O₃, r²SCAN bound the guest too weakly, by 57% of the measured size.", "clean_interface": {"method": "r²SCAN", "surface_cells_of_wire_and_partner": [14, 13], "angle_between_their_shortest_lattice_vectors_deg": 0.8, "wire_strain_percent": 0, "partner_principal_strains_percent": [0.2, -2.7], "wire_thickness_A": 12.5, "partner_thickness_A": 8.9, "wire_atoms_in_a_full_layer": 14, "wire_atoms_added_at_the_interface": -1, "wires_outer_layers": [{"atoms": 13, "spacing_from_the_partners_first_layer_A": 1.27}], "pairs_across_the_interface": {"Mo-N": {"shortest_A": 2.07, "within_2.7_A": {"pairs_per_nm2": 39.7, "mean_A": 2.13}}, "Mo-Ti": {"shortest_A": 2.92, "within_3.77_A": {"pairs_per_nm2": 39.7, "mean_A": 3.05}}}, "work_of_separation_J_m2": 5.24, "parted_face": "The faces keep the interface's own arrangement or number of atoms, so they aren't both perfect.", "work_of_adhesion_against_a_perfect_face_J_m2": 4.75, "work_of_parting_one_layer_within_the_wire_J_m2": 5.84, "found_by": "learned potentials' searches over translations and the number of the wire's atoms, with the lowest forms relaxed in r²SCAN. The orientation and termination were chosen, and the interface was kept sharp."}, "in_the_perfect_crystal": [{"form": "in place of Mo", "r²SCAN": {"site_without_the_guest": {"neighbours": "14 Mo at a mean 2.91 Å", "Voronoi_volume_A3": 15.6}, "guest_to_neighbours_A": {"Mo": [2.79, 2.79, 2.79, 2.79, 2.79, 2.79, 2.79, 2.79, 3.11, 3.11, 3.12, 3.12, 3.12, 3.12]}, "guest_Voronoi_volume_A3": 16.3, "largest_move_of_the_host_A": 0.06, "guest_Bader_charge_e": -0.61}}], "at_the_interface": [{"form": "in place of Mo, 3.0 Å from the plane", "such_places_per_nm2": 1.02, "r²SCAN": {"site_without_the_guest": {"neighbours": "13 Mo at a mean 2.92 Å", "Voronoi_volume_A3": 16.2}, "guest_to_neighbours_A": {"Mo": [2.72, 2.76, 2.77, 2.79, 2.8, 2.86, 2.86, 2.95, 3.07, 3.1, 3.13, 3.16, 3.26], "N": [3.75, 4.0, 4.09]}, "guest_Voronoi_volume_A3": 17.0, "largest_move_of_the_host_A": 0.17, "guest_Bader_charge_e": -0.63, "segregation_energy_eV": -0.54}}, {"form": "in place of Mo, 3.0 Å from the plane", "such_places_per_nm2": 1.02, "r²SCAN": {"site_without_the_guest": {"neighbours": "13 Mo at a mean 2.91 Å", "Voronoi_volume_A3": 16.1}, "guest_to_neighbours_A": {"Mo": [2.71, 2.75, 2.77, 2.79, 2.79, 2.85, 2.86, 3.01, 3.02, 3.06, 3.13, 3.17, 3.25]}, "guest_Voronoi_volume_A3": 16.9, "largest_move_of_the_host_A": 0.15, "guest_Bader_charge_e": -0.63, "segregation_energy_eV": -0.52}}, {"form": "in place of Mo, 3.0 Å from the plane", "such_places_per_nm2": 1.02, "r²SCAN": {"site_without_the_guest": {"neighbours": "13 Mo at a mean 2.90 Å", "Voronoi_volume_A3": 16.0}, "guest_to_neighbours_A": {"Mo": [2.72, 2.76, 2.76, 2.79, 2.81, 2.84, 2.86, 2.95, 3.06, 3.1, 3.14, 3.15, 3.19]}, "guest_Voronoi_volume_A3": 16.9, "largest_move_of_the_host_A": 0.14, "guest_Bader_charge_e": -0.63, "segregation_energy_eV": -0.45}}, {"form": "in place of Mo, 3.0 Å from the plane (the roomiest site)", "such_places_per_nm2": 1.02, "r²SCAN": {"site_without_the_guest": {"neighbours": "12 Mo at a mean 2.89 Å and 3 N at a mean 4.04 Å", "Voronoi_volume_A3": 16.3}, "guest_to_neighbours_A": {"Mo": [2.73, 2.76, 2.77, 2.79, 2.8, 2.85, 2.85, 2.89, 3.1, 3.12, 3.15, 3.21, 3.25], "N": [3.69, 4.1, 4.11]}, "guest_Voronoi_volume_A3": 17.0, "largest_move_of_the_host_A": 0.23, "guest_Bader_charge_e": -0.63, "segregation_energy_eV": -0.45}}, {"form": "in place of Mo, 2.9 Å from the plane", "such_places_per_nm2": 1.02, "r²SCAN": {"site_without_the_guest": {"neighbours": "13 Mo at a mean 2.91 Å", "Voronoi_volume_A3": 16.0}, "guest_to_neighbours_A": {"Mo": [2.73, 2.76, 2.78, 2.8, 2.82, 2.83, 2.84, 2.9, 3.05, 3.12, 3.13, 3.14, 3.22], "N": [3.75, 3.99, 4.2, 4.68]}, "guest_Voronoi_volume_A3": 16.8, "largest_move_of_the_host_A": 0.12, "guest_Bader_charge_e": -0.63, "segregation_energy_eV": -0.38}}, {"form": "in place of Mo, 2.9 Å from the plane", "such_places_per_nm2": 1.02, "r²SCAN": {"site_without_the_guest": {"neighbours": "12 Mo at a mean 2.87 Å", "Voronoi_volume_A3": 16.0}, "guest_to_neighbours_A": {"Mo": [2.74, 2.75, 2.8, 2.81, 2.81, 2.83, 2.83, 2.86, 3.02, 3.05, 3.12, 3.15, 3.38], "N": [3.69, 4.13, 4.28]}, "guest_Voronoi_volume_A3": 16.7, "largest_move_of_the_host_A": 0.1, "guest_Bader_charge_e": -0.63, "segregation_energy_eV": -0.33}}, {"form": "in place of Mo, 0.6 Å from the plane (the tightest site)", "such_places_per_nm2": 1.02, "r²SCAN": {"site_without_the_guest": {"neighbours": "3 N at a mean 2.13 Å and 10 Mo at a mean 2.96 Å", "Voronoi_volume_A3": 13.3}, "guest_off_that_site_A": 0.33, "guest_to_neighbours_A": {"N": [2.44, 2.46, 2.49], "Mo": [2.62, 2.62, 2.85, 2.92, 2.92, 2.99, 3.0, 3.02, 3.06, 3.18], "Ti": [3.28, 3.28, 3.31]}, "guest_Voronoi_volume_A3": 14.8, "largest_move_of_the_host_A": 0.15, "guest_Bader_charge_e": -0.17, "segregation_energy_eV": 0.44}}], "lowest_form": {"segregation_energy_eV": {"r²SCAN": -0.54, "PBEsol": -0.49, "RPBE": -0.5}, "agreement": "The methods agree on the sign. In r²SCAN, PBEsol and RPBE the interface binds the guest. They span 0.05 eV, or 9% of the largest."}, "cohesion": {"method": "The cell is parted between its two materials by 13 Å of vacuum, with a dipole correction, and relaxed. The change in the work of separation is the guest's energy on the faces less that in its lowest form at the interface (Rice and Wang's measure), so a positive one strengthens it and a negative one embrittles it. This is ideal brittle parting, with no plasticity, and it matters only as far as the guest gathers there. r²SCAN relaxed 9 forms on the faces, all but one from the potential. Some places that would also draw an added Mo atom out of the perfect crystal aren't counted for an added guest. The two materials stay joined at the cell's second interface.", "lab_check": "This sort missed its lab check, of the sign of a guest's effect on adhesion. With the guest in the lowest form that counted on either face, r²SCAN (in some cases r²SCAN+rVV10) had the right sign in 12 of 13 cases where it lowers a measured adhesion, and in 6 of 11 where it raises one (3 of 11 before we found values on oxides' faces unsound, and stopped counting them). With the guest kept on the wire's face those were 9 of 13 and 9 of 11. Most of the measurements are loose, and a bare face can be far more reactive than a real one.", "doubts": ["Some of these results are doubtful; see the notes after them."], "with_the_guest_on_the_face_of_the_wire": {"form": "in place of Mo, in the outermost plane of the face of Mo", "r²SCAN": {"site_without_the_guest": {"neighbours": "8 Mo at a mean 2.81 Å"}, "guest_off_that_site_A": 0.47, "guest_to_neighbours_A": {"Mo": [2.78, 2.86, 2.96, 2.98, 2.99, 3.02, 3.11]}, "largest_move_of_the_host_A": 0.08, "guest_Bader_charge_e": -0.5, "change_in_work_function_eV": -0.02, "segregation_energy_eV": -2.38}, "change_in_work_of_separation_eV_per_guest": {"r²SCAN": -1.84, "PBEsol": -1.75, "RPBE": -1.88}}, "with_the_guest_on_the_face_of_the_other_material": {"form": "added, 1.6 Å beyond the outermost plane of the face of TiN", "r²SCAN": {"guest_to_neighbours_A": {"N": [2.34, 2.36, 2.37], "Ti": [3.01, 3.05, 3.06]}, "largest_move_of_the_host_A": 0.06, "guest_Bader_charge_e": 0.7, "change_in_work_function_eV": -1.47}}, "notes_on_the_results": {"doubts": ["So its faces are metastable, and the value of a guest that disturbs them is unsure by up to about 1.4 eV."]}}, "structure": {"about": "The lowest form at the interface, relaxed in r²SCAN, in Å, from the guest outwards. The interface is normal to z.", "cell": [[7.276, 2.573, 0.0], [-1.819, 12.863, 0.0], [-0.276, -3.55, 21.373]], "atoms": "Ag 0.00 0.00 0.00; Mo -0.33 1.38 2.32; Mo 0.97 -2.58 -0.04; Mo -0.89 -1.22 -2.32; Mo -2.78 0.09 -0.06; Mo 2.80 0.06 -0.07; Mo 0.98 1.41 -2.29; Mo -0.82 2.74 -0.01; Mo 1.44 -1.27 2.24; Mo -1.80 -2.49 -0.04; Mo -1.61 -1.30 2.31; Mo 1.84 -1.19 -2.23; Mo -1.73 1.38 -2.25; Mo 1.89 2.66 -0.04; Mo 2.69 1.23 2.29; N 1.19 0.47 3.52; N -1.79 0.48 3.54; N -0.12 -2.12 3.50; Mo -3.28 1.25 2.28; Mo 0.06 -3.78 -2.26; Mo 3.67 -2.51 -0.01; Mo -3.52 2.72 -0.07; Mo -0.06 -3.87 2.24; Mo 0.04 0.11 -4.49; Mo 3.69 1.39 -2.28; Mo 0.08 3.96 -2.27; Mo 1.03 3.82 2.32; N -0.45 3.05 3.59; Ti -0.27 -0.39 4.74; Mo -1.97 3.83 2.29; N 2.81 -2.15 3.52; N -3.10 -2.11 3.52; Mo -0.86 -5.08 -0.01; Mo -2.67 -3.78 -2.26; Mo 0.97 -2.47 -4.45; Mo 2.80 -3.78 -2.26; Mo -2.69 0.12 -4.50; Mo 2.78 0.11 -4.47; Mo -2.65 3.95 -2.28; Mo 2.83 -3.89 2.26; Mo -0.84 2.68 -4.52; N 2.54 3.04 3.55; Mo -2.94 -3.87 2.25; Mo 2.79 3.97 -2.29; Mo 1.03 5.27 -0.04; Ti 1.10 2.18 4.78; Mo -1.77 -2.48 -4.47; Mo 1.91 -5.08 -0.01; Ti 2.68 -0.40 4.74; Mo -1.71 5.28 -0.04; Mo 1.87 2.68 -4.51; Ti -1.85 2.16 4.81; Ti 1.28 -3.00 4.76; N -3.39 3.01 3.58; Ti -3.23 -0.37 4.79; Ti -1.64 -2.99 4.74; N 1.35 -4.74 3.55; N -1.54 -4.73 3.54; N -0.34 1.30 5.98; N 1.23 -1.27 5.94; Mo 3.70 -2.47 -4.43; N -1.71 -1.28 5.94; Mo -3.55 2.67 -4.51; N 2.61 1.30 5.96; N 0.97 5.56 3.59; Ti -0.45 4.72 4.86; Mo -0.83 -5.05 -4.46; Mo -0.84 -1.18 -6.69; Mo 1.00 1.38 -6.74; Mo -0.83 6.52 -2.27; Mo -1.75 -6.34 -2.26; N -3.29 1.31 6.01; Mo 1.32 -6.48 2.28; Mo 1.90 -1.16 -6.63; Mo 1.00 5.25 -4.52; Mo 1.91 -5.05 -4.47; Mo -1.57 -6.47 2.26; Mo -1.72 5.24 -4.49; Mo -1.72 1.38 -6.77; N -0.18 -3.86 5.98; Mo 1.90 6.53 -2.28; Mo 2.40 6.38 2.27; Ti 2.48 4.73 4.83; N 1.04 3.87 6.03; N 4.25 -4.75 3.57; Ti 1.16 0.43 7.20; Ti -0.13 -5.58 4.82; N -1.90 3.87 6.04; Ti -1.79 0.42 7.21; Ti -0.22 -2.15 7.20; Ti -3.37 4.71 4.85; Mo 0.08 -3.76 -6.64; N 2.76 -3.87 6.00; N -3.11 -3.85 5.96; Mo 3.72 1.37 -6.72; Ti -0.41 2.99 7.26; Mo 0.07 3.99 -6.80; Ti 2.79 -5.58 4.83; Ti -3.06 -5.58 4.79; Ti 2.70 -2.15 7.22; Mo -2.62 -7.62 -0.02; Mo -2.65 -3.74 -6.66; N -0.13 -7.31 3.58; Ti -3.16 -2.14 7.20; Mo 2.81 -3.77 -6.67; Ti 2.54 2.99 7.23; Mo -2.65 3.99 -6.77; Mo 2.82 3.97 -6.81; N -0.29 -0.42 8.41; Ti -3.35 2.99 7.30; Ti 1.30 -4.73 7.27; N 1.09 2.14 8.46; Ti -1.64 -4.72 7.25; N 2.65 -0.42 8.40; N 1.34 -6.44 6.04; N -1.59 -6.44 6.03; N -1.86 2.14 8.51; Mo 0.03 0.01 -9.02; N 1.24 -2.99 8.44; N -3.24 -0.43 8.43; N -1.69 -2.99 8.41; Mo 1.08 -2.36 -8.77; N 2.44 6.44 6.05; Ti 0.99 5.57 7.32; Mo -0.84 2.63 -8.90; Mo 2.85 0.02 -8.98; Mo -2.74 -0.04 -9.03; Mo 2.82 7.81 -4.49; Mo -1.59 -2.57 -8.95; Mo -0.81 6.55 -6.76; Mo 1.83 2.62 -8.96; Mo 1.90 6.57 -6.76; Ti -0.35 1.26 9.67; Ti 1.18 -1.24 9.61; N -0.45 4.71 8.57; Ti -1.73 -1.27 9.64; Mo 3.71 -2.47 -8.86; Mo -3.51 2.63 -8.92; Mo -3.56 6.53 -6.67; N 2.48 4.71 8.53; Ti 2.60 1.27 9.67; N -0.15 -5.58 8.53; Mo -0.91 -5.13 -8.84; Ti -3.29 1.25 9.71; Ti -0.12 -7.29 7.33; Ti -0.23 -3.80 9.63; N 1.45 -0.98 -10.36; Ti 1.04 3.84 9.73; N -1.41 -1.01 -10.40; N 2.77 -5.58 8.56; N -3.10 -5.57 8.48; Mo 1.14 5.37 -9.08; N 0.04 1.49 -10.51; Mo -1.58 5.34 -9.10; Ti -1.91 3.88 9.80; Ti 2.69 -3.82 9.67; Ti -3.04 -7.29 7.30; Ti -3.16 -3.80 9.60; N 0.03 -3.65 -10.21; N 2.99 1.56 -10.41; N -2.92 1.41 -10.57; N 4.32 -0.98 -10.32; N -1.54 3.87 -10.53; N 1.39 3.92 -10.57; N 3.22 -3.87 -10.34; Ti -1.64 -6.40 9.72; Ti 1.30 -6.43 9.83; N -1.57 -8.15 8.57; Mo -0.02 7.99 -9.07; N -0.14 6.41 -10.43; Mo 2.87 7.92 -9.05; Ti 4.26 -6.42 9.78; N 2.75 6.38 -10.41; N -3.00 6.38 -10.38"}, "run_times": ["relaxations with the learned potential PET-MAD, which propose the guest's sites, 3 runs (128 to 174 atoms): 97 to 262 s each on 16 vCPUs (AMD EPYC, Intel Xeon).", "r²SCAN relaxation, 13 runs (128 to 174 atoms): 151 to 1,411 s each on 8 vCPUs (AMD EPYC, Intel Xeon).", "r²SCAN single point, with a search for lower electronic states, in the DFT code, 2 runs (128 to 174 atoms): 35 to 81 s each on one H200.", "r²SCAN single point, with a search for lower electronic states, in the DFT code, 9 runs (128 to 174 atoms): 485 to 3,280 s each on 16 vCPUs (AMD EPYC, AMD EPYC 9755, Intel Xeon).", "PBEsol stresses of the perfect crystal, for its lattice, in the DFT code (1 atoms): 5 s on 16 vCPUs (AMD EPYC).", "PBEsol single point, with a search for lower electronic states, in the DFT code, 2 runs (128 atoms): 269 to 302 s each on 16 vCPUs (AMD EPYC, Intel Xeon).", "RPBE stresses of the perfect crystal, for its lattice, in the DFT code (1 atoms): 4 s on 16 vCPUs (AMD EPYC).", "RPBE single point, with a search for lower electronic states, in the DFT code, 2 runs (128 atoms): 164 to 910 s each on 16 vCPUs (AMD EPYC, Intel Xeon).", "PBEsol single point, with a search for lower electronic states, in the DFT code, 5 runs (174 to 175 atoms): 33 to 54 s each on one H100.", "PBEsol single point, with a search for lower electronic states, in the DFT code, 2 runs (174 atoms): 30 to 34 s each on one H200.", "RPBE single point, with a search for lower electronic states, in the DFT code, 5 runs (174 to 175 atoms): 35 to 46 s each on one H100.", "RPBE single point, with a search for lower electronic states, in the DFT code, 2 runs (174 atoms): 33 to 40 s each on one H200.", "r²SCAN relaxation (174 atoms): 18 s on one H200.", "r²SCAN relaxation, 13 runs (174 to 175 atoms): 23 to 40 s each on one H100.", "r²SCAN single point, with a search for lower electronic states, in the DFT code, 4 runs (174 to 175 atoms): 90 to 130 s each on one H100."]}